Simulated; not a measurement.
{"formula": "Mn3Fe", "space_group": "Pmmm", "property": "Raman spectrum", "method": {"name": "harmonic modes at Γ, from force constants by displacements in r²SCAN", "program": "The DFT code, with our own scripts for the modes and their symmetries", "known_error": "In our tests on 8 metals, half of 23 measured Raman lines were met within 2.1%, but three were 13 to 15% off."}, "notes": ["The lines' areas aren't calculated.", "Scattering by magnons is left out.", "The k-points can move a metal's low modes far: in our tests a denser mesh raised one by half in one metal, and made a large imaginary one real in another.", "Wavevectors q are in the reciprocal axes of the conventional cell.", "The remaining notes are on the crystal's structure and ground state.", "r²SCAN puts the magnetic metals Cr, Fe and Co too low in energy beside many of their compounds, so one that has been made can seem unstable, most of all where that element is among its competing phases.", "r²SCAN can give a metal moments that are too large, or that the real one lacks, and can choose the wrong order.", "r²SCAN's large moments on Mn made several metals' volumes over 5% too large in our tests."], "caution": "Some of these results are doubtful; see the notes after them.", "values": {"lines_allowed_by_symmetry": 3, "strongest_line_cm-1": null, "strongest_line_percent_of_area": null, "strongest_line_efficiency_1e-9_per_cm_per_sr": null, "total_efficiency_1e-9_per_cm_per_sr": null, "lines": [{"frequency_cm-1": 159, "symmetry": "B2g", "kinetic_energy_and_motion": "Mn 100%"}, {"frequency_cm-1": 188, "symmetry": "B3g", "kinetic_energy_and_motion": "Mn 100%"}, {"frequency_cm-1": 247, "symmetry": "Ag", "kinetic_energy_and_motion": "Mn 100%"}], "optical_modes_by_where_symmetry_allows_them": {"Raman": "Ag + B2g + B3g", "infrared": "2B1u + 2B2u + 2B3u"}}, "structure": {"cell": {"a": 2.854, "b": 3.25, "c": 5.704}, "sites": [["Mn", "1a", 0, 0, 0], ["Mn", "2t", 0.5, 0.5, 0.2575], ["Fe", "1c", 0, 0, 0.5]], "relaxed_in": "r²SCAN", "starting_structure": "a calculated one from the Materials Project"}, "ground_state": {"method": "r²SCAN", "program": "dft", "energy_above_hull_meV_per_atom": 40, "magnetic_order": "ferrimagnetic"}, "notes_on_the_results": {"notes": ["In r²SCAN the crystal has no gap, so any laser would be in resonance.", "Its harmonic spectrum, by frozen waves, has a mode of 95i cm⁻¹ at q = (1/2, 1/4, 1/2), so the crystal may distort at 0 K, and all of this is for the undistorted structure. r²SCAN can invent an imaginary mode in a magnetic metal: in our test it gave a stable ferromagnet (hcp Co) a large one, in two programs.", "The remaining notes are on the crystal's structure and ground state.", "The crystal's relaxation moved far from the starting structure."]}, "run_times": {"this_property": ["r²SCAN finite-difference Γ-point phonons with their ground state (4 atoms, 3,584 k-points, spin-polarised): 8.8 min on 16 vCPUs (Intel Xeon)."]}}